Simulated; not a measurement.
{"formula": "La2Pd3AuSn4", "space_group": "P-4m2", "property": "optical response and colour of a metal", "method": {"name": "r²SCAN", "program": "dft", "known_error": "In our tests on 21 metals, its reflectance near 633 nm missed the measured one by 4 percentage points in the median, but by 19 to 28 in copper, TiN and AuAl₂, and in an earlier test by 38 in VN."}, "notes": ["The spectrum is that of independent particles, without local fields or spin–orbit coupling. The free electrons' damping isn't calculated, but taken as 0.1 eV. The transitions between bands are smeared by 0.1 eV, and their lifetimes, which would smooth peaks and dips, are left out.", "A reflectance is a flat surface's at normal incidence, and the colour is that of its mirror reflection in daylight. They and ε are means over polarisations. The film is free-standing and has that mean ε, and the sunlight is AM1.5G. The sphere is far smaller than the wavelength, and a value for a range is a mean over photon energy. The dip is the lowest clear local minimum from 390 to 750 nm, and its place is only rough.", "r²SCAN misplaces the f levels of La, so the transitions from or to them are unreliable.", "The lowest plasmon is taken as the first energy at which ε₁ rises through zero with an ε₂ under 2, or under 5 if that zero is sharp. The strongest peak of energy loss can lie far higher. Over 8 eV ε₁ often grazes zero, so the plasmon can be many eV wide, and another zero could have counted. Its energy hasn't been tested against measurement."], "values": {"unscreened_plasma_energy_of_free_electrons_eV": 4.84, "least_unscreened_plasma_energy_over_polarisations_eV": 4.25, "polarisation_of_plasmon_and_onset": "across c", "lowest_plasmon_eV": 11.8, "interband_onset_eV": null, "reflectance_percent": {"450 nm": 37, "550 nm": 52, "633 nm": 55, "650 nm": 55}, "permittivity_at_633_nm": {"ε1": -5.0, "ε2": 16}, "dip_in_reflectance": {"wavelength_nm": 450, "reflectance_percent": 37}, "interband_ε2": {"0.5 eV": 41, "0.75 eV": 32, "1 eV": 21, "1.25 eV": 17, "1.5 eV": 16, "2 eV": 15, "3 eV": 10, "5 eV": 7.8}, "plasmonic_quality_−ε1/ε2_at_633_nm": 0.3, "colour_CIELAB": {"L*": 77, "a*": 0, "b*": 15, "C*": 15}, "sunlight_absorbed_by_an_opaque_piece_percent": 43, "daylight_through_a_10_nm_film_percent": 37, "width_of_hyperbolic_range_eV": 0.0, "absorption_of_a_small_sphere_in_water_um2_per_um3": {"400 to 700 nm": 22, "700 to 1350 nm": 7.4}, "mean_interband_ε2_from_800_to_2500_nm": 24}, "structure": {"cell": {"a": 4.611, "c": 10.844}, "sites": [["La", "2g", 0, 0.5, 0.2441], ["Pd", "1a", 0, 0, 0], ["Pd", "2g", 0, 0.5, 0.6263], ["Au", "1b", 0.5, 0.5, 0], ["Sn", "1c", 0.5, 0.5, 0.5], ["Sn", "1d", 0, 0, 0.5], ["Sn", "2g", 0, 0.5, 0.8669]], "relaxed_in": "r²SCAN", "starting_structure": "a calculated one from the Alexandria database"}, "ground_state": {"method": "r²SCAN", "program": "dft", "energy_above_hull_meV_per_atom": 0, "magnetic_order": "none"}, "notes_on_the_results": {"notes": ["The free electrons' plasma energy is 4.84 eV (5.1 across c and 4.3 along c). The plasmon is given for light polarised across c, where the crystal conducts best. That polarisation's ε₁ first rises through zero at 1.48 eV, but with an ε₂ of 19 that is too damped to count as a plasmon. The lowest zero that is sharp, or has little loss, is the plasmon at 11.80 eV.", "Up to 8 eV, the mean ε₂ of the transitions between bands has a local peak of 11 at 3.4 eV. For light polarised across c, the ε₂ of the transitions between bands is already over 1 at 0.3 eV, the lowest energy that is looked at, so no onset is given. A clear window, in which it stays under 1 just above the plasmon, is looked for only where the plasmon lies under 5 eV.", "At 633 nm, by axis, ε is −7.1 + 19i across c and −0.61 + 10i along c. Depending on the polarisation, it reflects 61% across c and 44% along c, a contrast of 17 points.", "Between 0.5 and 5 eV, a small sphere of it in water absorbs with its most prominent peak at 2.56 eV, where its cross-section for each volume is 28 μm² per μm³ and ε is −1.6 + 7.9i for the polarisation that absorbs most. By 5 eV that cross-section has risen further, to 61. The sphere's plasmon needs ε₁ near −3.5 and a small ε₂.", "From 3.78 eV to 4.61 eV, ε₁ is negative for one polarisation and positive for another, and that is the widest of several such stretches. But to count as hyperbolic it has to be larger in size than ε₂ in both, and no such range is 0.05 eV wide. Within that stretch it comes nearest at 4.17 eV, where ε is −0.50 + 8.8i across c and 0.52 + 9.5i along c."]}, "run_times": {"this_property": ["r²SCAN single point with independent-particle optics (10 atoms, 256 k-points, 128-point k-mesh for the optics, 182 bands, k·p interpolation between the k-points): 3.0 min on 4 vCPUs (AMD EPYC)."]}}